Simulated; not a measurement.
{"formula": "Na4Sc3TcO8", "space_group": "R-3m", "property": "orbital make-up of the electronic states", "method": {"name": "r²SCAN, with Löwdin's projections of the states", "program": "our DFT code", "known_error": "In our tests on 61 crystals, our DFT code and VASP agreed within 0.05 eV on a centre and 1 point on a share nine times in ten, but another choice of orbitals often changes a share by 10 to 60% of itself, and typically moves a centre by 0.1 eV, or by 0.3 for an early metal's d and 0.7 for a metal's p."}, "notes": ["Our DFT code projects the states on free atoms' orbitals, made orthogonal by Löwdin's method, and our own script averages over energy, so counts and shares are approximate.", "A shell's centre is the mean energy of the middle 80% of its filled states, over all its element's atoms, and its marks are the means around their 10% and 90% points. Its count includes its share of the bonds, so a formally empty shell has one too.", "What a shell has below the lowest energy that is counted, as in the 2s bands of N, O and F, is left out, so its count can be short.", "Energies are from the valence-band top, and states are counted down to −12 eV. A shell may have gaps between its marks, so its centre is a mean and needn't be a level. Weight in a distant band can pull a mark far out, and the centre too.", "The shares of the highest filled and the lowest empty state are means over any states that are degenerate with them. Those within 0.3 eV can differ, since a flatter band nearby can outweigh that state.", "The rest of the states lies in shells that aren't named, such as most elements' outer s, or in no orbital, as between the atoms. Most metals' empty p shells aren't projected on, so their neighbours' counts and shares take in part of that weight.", "The d shell of Sc is wide enough to take in part of the neighbours' states, so its weight in the filled states can be too high.", "The remaining notes are on the crystal's structure and ground state.", "r²SCAN can choose the wrong magnetic order, or give one to a crystal that really has none."], "caution": "The crystal's structure or ground state is in some doubt; see the notes after the results.", "values": {"filled_shells": {"Sc 3d": {"electrons_per_atom": 1.2, "centre_eV": -5.41, "lower_mark_eV": -6.6, "upper_mark_eV": -4.1}, "Tc 4d": {"electrons_per_atom": 5.2, "centre_eV": -3.29, "lower_mark_eV": -6.6, "upper_mark_eV": -0.3}, "O 2p": {"electrons_per_atom": 5.1, "centre_eV": -5.0, "lower_mark_eV": -6.4, "upper_mark_eV": -3.8}}, "shares_within_0.3_eV_of_the_valence_band_top_percent": {"Tc 4d": 75, "O 2p": 17, "Sc 3d": 5, "the rest": 2}, "shares_within_0.3_eV_of_the_conduction_band_bottom_percent": {"Tc 4d": 72, "O 2p": 15, "Sc 3d": 10, "the rest": 3}, "shares_of_the_highest_filled_state_percent": {"Tc 4d": 76, "O 2p": 19, "Sc 3d": 3, "the rest": 1}, "shares_of_the_lowest_empty_state_percent": {"Tc 4d": 68, "Sc 3d": 15, "O 2p": 13, "the rest": 3}}, "structure": {"cell": {"a": 6.253, "c": 16.226}, "sites": [["Na", "3a", 0, 0, 0], ["Na", "9e", 0.5, 0, 0], ["Sc", "9d", 0.5, 0, 0.5], ["Tc", "3b", 0, 0, 0.5], ["O", "6c", 0, 0, 0.2344], ["O", "18h", 0.1667, 0.8333, 0.5699]], "relaxed_in": "r²SCAN", "starting_structure": "a calculated one from the Alexandria database"}, "ground_state": {"method": "r²SCAN", "program": "our DFT code", "energy_above_hull_meV_per_atom": 56, "magnetic_order": "antiferromagnetic"}, "notes_on_the_results": {"notes": ["The remaining notes are on the crystal's structure and ground state.", "A distortion to a lower symmetry shifts atoms by up to 0.03 Å, which is averaged out in the structure that is given.", "Without a U, the gap in r²SCAN of a compound with moments on an open d shell can be several times too narrow."]}, "run_times": {"this_property": ["Our DFT code, r²SCAN single point with density of states (32 atoms, 108 k-points, 600-point k-mesh for the density of states, spin-polarised): 7.2 min on 16 vCPUs (Intel Xeon)."]}}